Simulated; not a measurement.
{"series": "A molecule breaks one of a surface atom's bonds (the etchant: F₂; the proton's relay: none; the atom's end groups: H; the atom's bonds to the solid: 3; the kind of bond: one to the solid)", "what_changes": "the surface and its site, and where an atom has unlike bonds the one that breaks", "about": "These values are gathered from the members' own records, and the series may have further members that aren't given here. A pair of members is compared in the methods that have both. The methods disagree on it if two put it in opposite orders, each by more than any stated margin, and it's otherwise too close to tell if one is within that margin. Signs are counted likewise. A percentage is null where the mean size is within the margin. Agreement between methods doesn't show that they're right.", "quantities": [{"quantity": "the reaction energy, in eV", "methods_and_checks": ["Plane-wave PAW DFT on slabs in the DFT code, with no zero-point terms. A learned potential proposed the structures, r²SCAN+rVV10 converged them, and any other method is a single point on those. Where 17 saddles from the same search were set against experiments, mostly for small molecules on silicon and metals, r²SCAN+rVV10's energy from the gas was off by 0.38 eV on average (70% of their mean size), and too low in 16. Against seven measured activation energies of eliminations from silanes, halodisilanes and germanes in the gas, r²SCAN+rVV10 with zero-point terms was off by 0.18 eV on average (8%), and missed our mark on the changes between like reactions (0.28 eV off, or about 100% of their mean size). On those molecules ωB97M-V (7%) and CCSD(T) (5%) met our marks. The highest step of one atom's removal didn't predict the measured activation energies of eight whole etches of Si and SiO₂, and missed our mark. Three of those, all by halogens or their atoms, had a stage for which no path to a stable product was found, and the other five were off by 0.8 eV on average (about 80%). RPBE has no dispersion term, so can put a state that dispersion binds, as it does a large adsorbed molecule, far too high. The methods' agreement is therefore also counted without it."], "members": [{"member": "Si(100)-(2×1), with one H on each dimer atom; site 1; (*Si)₂(*SiH)SiH; bond to *Si (a back bond)", "note": "Its own record lists a doubt. A search for the etchant's first reaction there has a record of its own. It's to the lowest product found. The first search's product gives -6.92 eV in r²SCAN+rVV10.", "r²SCAN+rVV10": -7.0, "HSE06-D3(BJ)": -6.75, "rev-vdW-DF2": -6.66, "RPBE": -6.03, "ωB97M-V": -7.14}, {"member": "Si(100)-(2×1), with one H on each dimer atom; site 1; (*Si)₂(*SiH)SiH; bond to *SiH (a dimer bond)", "note": "Its own record lists a doubt. A search for the etchant's first reaction there has a record of its own. It's to the lowest product found. The first search's product gives -7.86 eV in r²SCAN+rVV10.", "r²SCAN+rVV10": -7.94, "HSE06-D3(BJ)": -7.77, "rev-vdW-DF2": -7.57, "RPBE": -6.98, "ωB97M-V": -8.06}, {"member": "Si(111), with one H on each top Si atom; site 1; (*Si)₃SiH; bond to *Si (a back bond)", "note": "Its own record lists a doubt. A search for the etchant's first reaction there has a record of its own. In the surface after the step F74 lies 1.7 Å under Si46, where it may not get directly from the gas.", "r²SCAN+rVV10": -6.52, "HSE06-D3(BJ)": -6.26, "rev-vdW-DF2": -6.19, "RPBE": -5.44, "ωB97M-V": -6.68}, {"member": "Si₀.₅Ge₀.₅(100)-(2×1), with one H on each dimer atom; site 1; (*Ge)₂(*SiH)GeH; bond to *Ge (a back bond)", "note": "Its own record lists a doubt. A search for the etchant's first reaction there has a record of its own. It's to the lowest product found. The first search's product gives -5.56 eV in r²SCAN+rVV10. ", "r²SCAN+rVV10": -5.83, "HSE06-D3(BJ)": -5.56, "rev-vdW-DF2": -5.57, "RPBE": -5.04, "ωB97M-V": -5.85}, {"member": "Si₀.₅Ge₀.₅(100)-(2×1), with one H on each dimer atom; site 1; (*Ge)₂(*SiH)GeH; bond to *SiH (a dimer bond)", "note": "Its own record lists a doubt. A search for the etchant's first reaction there has a record of its own. It's to the lowest product found. The first search's product gives -7.13 eV in r²SCAN+rVV10.", "r²SCAN+rVV10": -7.21, "HSE06-D3(BJ)": -7.06, "rev-vdW-DF2": -6.88, "RPBE": -6.37, "ωB97M-V": -7.3}, {"member": "Si₀.₅Ge₀.₅(100)-(2×1), with one H on each dimer atom; site 2; (*Ge)(*GeH)(*Si)SiH; bond to *GeH (a dimer bond)", "note": "Its own record lists a doubt. A search for the etchant's first reaction there has a record of its own. It's to the lowest product found. The first search's product gives -7.13 eV in r²SCAN+rVV10.", "r²SCAN+rVV10": -7.21, "HSE06-D3(BJ)": -7.05, "rev-vdW-DF2": -6.88, "RPBE": -6.36, "ωB97M-V": -7.3}, {"member": "Si₀.₅Ge₀.₅(100)-(2×1), with one H on each dimer atom; site 3; (*Si)₂(*SiH)GeH; bond to *Si (a back bond)", "note": "Its own record lists a doubt. A search for the etchant's first reaction there has a record of its own. It's to the lowest product found. The first search's product gives -6.15 eV in r²SCAN+rVV10. ", "r²SCAN+rVV10": -6.39, "HSE06-D3(BJ)": -6.13, "rev-vdW-DF2": -6.08, "RPBE": -5.51, "ωB97M-V": -6.46}, {"member": "Si₀.₅Ge₀.₅(100)-(2×1), with one H on each dimer atom; site 3; (*Si)₂(*SiH)GeH; bond to *SiH (a dimer bond)", "note": "Its own record lists a doubt. A search for the etchant's first reaction there has a record of its own. It's to the lowest product found. The first search's product gives -7.08 eV in r²SCAN+rVV10.", "r²SCAN+rVV10": -7.23, "HSE06-D3(BJ)": -7.05, "rev-vdW-DF2": -6.88, "RPBE": -6.31, "ωB97M-V": -7.34}, {"member": "Si₀.₅Ge₀.₅(100)-(2×1), with one H on each dimer atom; site 4; (*Ge)₂(*GeH)SiH; bond to *GeH (a dimer bond)", "note": "Its own record lists a doubt. A search for the etchant's first reaction there has a record of its own. It's to the lowest product found. The first search's product gives -7.08 eV in r²SCAN+rVV10.", "r²SCAN+rVV10": -7.23, "HSE06-D3(BJ)": -7.05, "rev-vdW-DF2": -6.88, "RPBE": -6.31, "ωB97M-V": -7.34}, {"member": "diamond(100)-(2×1), with one H on each dimer atom; site 1; (*C)₂(*CH)CH; bond to *C (a back bond)", "note": "Its own record lists a doubt. A search for the etchant's first reaction there has a record of its own. It's to the lowest product found. The first search's product gives +0.49 eV in r²SCAN+rVV10. ", "r²SCAN+rVV10": 0.39, "HSE06-D3(BJ)": 0.68, "rev-vdW-DF2": 0.61, "RPBE": 1.57, "ωB97M-V": 0.45}, {"member": "diamond(100)-(2×1), with one H on each dimer atom; site 1; (*C)₂(*CH)CH; bond to *CH (a dimer bond)", "note": "Its own record lists a doubt. A search for the etchant's first reaction there has a record of its own. It's to the lowest product found. The first search's product gives -2.32 eV in r²SCAN+rVV10.", "r²SCAN+rVV10": -2.87, "HSE06-D3(BJ)": -2.74, "rev-vdW-DF2": -2.56, "RPBE": -1.75, "ωB97M-V": -2.86}], "agreement": {"margin": 0.03, "all methods but RPBE": {"on_each_member's_sign": {"agree": 11, "disagree": 0}, "on_each_pair's_order": {"agree": 49, "disagree": 0, "too_close_to_tell": 6}}, "all methods": {"on_each_member's_sign": {"agree": 11, "disagree": 0}, "on_each_pair's_order": {"agree": 48, "disagree": 5, "too_close_to_tell": 2}}, "HSE06-D3(BJ) against r²SCAN+rVV10": {"on_each_member's_sign": {"agree": 11, "disagree": 0}, "on_each_pair's_order": {"agree": 49, "disagree": 0, "too_close_to_tell": 6}, "mean_difference": 0.209, "mean_absolute_difference_as_percent_of_the_mean_size": 3.5, "mean_absolute_difference_in_changes_between_members_as_percent_of_their_mean_size": 2.8}, "rev-vdW-DF2 against r²SCAN+rVV10": {"on_each_member's_sign": {"agree": 11, "disagree": 0}, "on_each_pair's_order": {"agree": 49, "disagree": 0, "too_close_to_tell": 6}, "mean_difference": 0.318, "mean_absolute_difference_as_percent_of_the_mean_size": 5.3, "mean_absolute_difference_in_changes_between_members_as_percent_of_their_mean_size": 2.0}, "ωB97M-V against r²SCAN+rVV10": {"on_each_member's_sign": {"agree": 11, "disagree": 0}, "on_each_pair's_order": {"agree": 49, "disagree": 0, "too_close_to_tell": 6}, "mean_difference": -0.0764, "mean_absolute_difference_as_percent_of_the_mean_size": 1.5, "mean_absolute_difference_in_changes_between_members_as_percent_of_their_mean_size": 3.2}, "RPBE against r²SCAN+rVV10": {"on_each_member's_sign": {"agree": 11, "disagree": 0}, "on_each_pair's_order": {"agree": 48, "disagree": 1, "too_close_to_tell": 6}, "mean_difference": 0.955, "mean_absolute_difference_as_percent_of_the_mean_size": 16.0, "mean_absolute_difference_in_changes_between_members_as_percent_of_their_mean_size": 6.1}}}]}